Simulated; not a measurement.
{"formula": "NiPdPt2O6", "space_group": "Cmmm", "property": "relaxed structure and formation energy", "method": {"name": "r²SCAN+U (U = 2.4 eV on Ni)", "program": "our DFT code", "known_error": "On oxides and halides with a U in our tests, it missed measured formation enthalpies by 0.03 eV per atom and volumes by 1% on average. Its competing phases and elements may have used any of our builds. Put on one zero, their energies agreed within 0.13 meV per atom in nine of ten, but about one magnetic run in fifty ended in another state."}, "notes": ["The values with spin–orbit coupling rest on a further run, with no atom moved and the spins started along c. All the others leave it out. In our tests on six compounds, our DFT code and VASP differed by 0.01 eV per atom on average in the coupling's effect on the formation energy.", "The hull is built from a list of measured and predicted phases of these elements, in the same method. Most of those were relaxed by a learned potential and then loosely by DFT, which in a few left the potential's cell as it was.", "The energies of the metals with a U, and of O₂, F₂ and Cl₂, each have a shift that is fitted to measured formation enthalpies.", "A label such as O1 counts that element's sites, in the structure's order.", "Its gap is called direct or indirect in the zone of the magnetic cell, which is twice as large as the crystal's primitive cell and folds its bands.", "In our tests on oxides of divalent Mn or Ni, the gap in r²SCAN with a U was mostly too narrow, by up to 1.8 eV.", "r²SCAN+U can choose the wrong magnetic order, or give one to a crystal that really has none."], "caution": "Some of these results are doubtful; see the notes after them.", "values": {"formation_energy_eV_per_atom": -0.836, "energy_above_hull_meV_per_atom": 0, "band_gap_eV": 1.06, "gap_is_direct": false, "least_direct_gap_eV": 1.09, "density_g_per_cm3": 9.75, "volume_Å3_per_atom": 11.09, "magnetic_order": "antiferromagnetic", "kind_of_order_is_decided_in_this_method": true, "net_moment_μB_per_formula_unit": 0.0, "formation_energy_with_spin_orbit_eV_per_atom": -0.85, "band_gap_with_spin_orbit_eV": 1.08, "dimensions_of_bonding": 3, "is_polar": false, "nearest_neighbours_Å": {"Pd–O": 1.96, "Pt–O": 2.0, "Ni–O": 2.14}, "neighbours": {"Ni": "8 O (4 at 2.14 and 4 at 2.42 Å) [distorted NiO₈ cube]", "Pd": "4 O at 1.96 Å [PdO₄ square, angles 80 to 100°]", "Pt": "6 O (4 at 2.00 and 2 at 2.05 Å) [PtO₆ octahedron, angles 77 to 103°]", "O1": "2 Pt at 2.05 Å and 2 Ni at 2.14 Å", "O2": "1 Pd at 1.96 Å, 2 Pt at 2.00 Å and 1 Ni at 2.42 Å"}, "shortest_distances_of_other_pairs_Å": {"Ni–Ni": 3.14, "Pd–Pd": 3.14, "Pt–Pt": 3.14, "Ni–Pt": 3.43, "Pd–Pt": 3.43, "Ni–Pd": 3.56}, "lowest_mixture_of_other_formulas": [{"formula": "PtO2", "space_group": "Pnnm", "share_of_atoms": 0.6, "formation_energy_eV_per_atom": -0.724, "structure_is_from": "the Materials Project"}, {"formula": "NiO", "space_group": "Fm-3m", "share_of_atoms": 0.2, "formation_energy_eV_per_atom": -1.234, "structure_is_from": "the Materials Project"}, {"formula": "PdO", "space_group": "P4_2/mmc", "share_of_atoms": 0.2, "formation_energy_eV_per_atom": -0.66, "structure_is_from": "the Materials Project"}], "energy_above_that_mixture_meV_per_atom": -23}, "structure": {"cell": {"a": 7.124, "b": 9.904, "c": 3.144}, "sites": [["Ni", "2a", 0, 0, 0], ["Pd", "2b", 0.5, 0, 0], ["Pt", "4f", 0.25, 0.25, 0.5], ["O", "4j", 0, 0.1471, 0.5], ["O", "8p", 0.2101, 0.3723, 0]], "relaxed_in": "r²SCAN+U (U = 2.4 eV on Ni)", "before_relaxation": {"source": "a calculated one, made by putting other elements into a structure from the Materials Project or the Crystallography Open Database and relaxing it with the learned potential PET-OMat", "space_group": "Cmmm", "cell": {"a": 7.153, "b": 9.992, "c": 3.189}, "sites": [["Ni", "2a", 0, 0, 0], ["Pd", "2b", 0.5, 0, 0], ["Pt", "4f", 0.25, 0.25, 0.5], ["O", "4j", 0, 0.1458, 0.5], ["O", "8p", 0.211, 0.3725, 0]]}}, "notes_on_the_results": {"notes": ["A learned potential took the relaxation's first steps, and DFT finished it. Its relaxation looked for no distortion of lower symmetry, except any that an order of spins or orbitals brings. A separate calculation of its harmonic phonons, in the same method, gave an imaginary mode. That may mean that the crystal would distort at 0 K, but in a metal or a magnet it can also be only an error of that calculation. These values are for the structure as given.", "Through its 8 O, Ni shares edges with 2 Ni, 2 Pd and 8 Pt. Through its 4 O, Pd shares edges with 2 Ni, and corners with 8 Pt. Through its 6 O, Pt shares edges with 4 Ni and 2 Pt, and corners with 4 Pd and 2 Pt (Pt–O–Pt 120°).", "The formation energy is relative to Ni's fitted energy, fcc Pd (ferromagnetic in r²SCAN, unlike the real metal; the moments lower that metal by about 10 meV per Pd atom), fcc Pt and O₂'s fitted energy.", "Another structure of this formula, one from our own calculations in space group Pbam, lies 4 meV per atom below the crystal, which counts as a tie, and has nearly the same volume.", "The relaxed crystal is itself among the listed phases, one from our own calculations.", "Occupations of the d shells' natural orbitals, out of 1 for each spin, with U = 2.4 eV on Ni: Ni, majority 1.00 × 4, 0.99 and minority 1.00 × 2, 0.99, 0.15, 0.08."]}, "run_times": {"relaxation_and_ground_state": ["Our DFT code, r²SCAN+U single point, 12 runs: from 7 s (10 atoms, 64 k-points, light settings) to 33 s (40 atoms, 16 k-points, spin-polarised, light settings) on 4 vCPUs (AMD EPYC), summing to 3.5 min.", "Our DFT code, r²SCAN+U single point (20 atoms, 180 k-points, spin-polarised): 22 s on 16 vCPUs (AMD EPYC).", "Our DFT code, r²SCAN+U relaxation (10 atoms, 105 k-points, spin-polarised, 6 steps): 13 s on 4 vCPUs (AMD EPYC).", "Our DFT code, r²SCAN+U single point with band energies, 2 runs (20 atoms, 180 k-points, spin-polarised): 22 s (bands at 29 k-points) and 29 s (bands at 71 k-points) on 16 vCPUs (AMD EPYC).", "Our DFT code, r²SCAN+U single point with band energies (20 atoms, 32 k-points, bands at 11 k-points, spin-polarised): 18 s on 4 vCPUs (AMD EPYC).", "Our DFT code, r²SCAN+U+SOC single point with band energies (20 atoms, 32 k-points, bands at 11 k-points): 92 s on 16 vCPUs (AMD EPYC).", "Together these used 60 vCPU-minutes."]}}